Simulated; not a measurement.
{"series": "A free film of a compound in the phase monoclinic (P2₁/c) with (010) faces, 6 layers of cations thick, at its crystal's own lattice, with 1 × (O replaced by NH) on each face of the cell", "what_changes": "the compound", "about": "These values are gathered from the members' own records, and the series may have further members that aren't given here. A pair of members is compared in the methods that have both. The methods disagree on it if two put it in opposite orders, each by more than any stated margin, and it's otherwise too close to tell if one is within that margin. Signs are counted likewise. A percentage is null where the mean size is within the margin. Agreement between methods doesn't show that they're right.", "quantities": [{"quantity": "the mean surface energy of its two faces, against free NH3 and H2O at 0 K, in J/m²", "methods_and_checks": ["Single points, in VASP unless another code is named, on r²SCAN+rVV10 structures that the learned potential PET-MAD searched, at 0 K with static nuclei. One-shot HSE06 is HSE06's energy and levels on r²SCAN+rVV10's orbitals, without self-consistency. It hasn't been checked against measurements. A search with twice the effort, from another seed, found a lower form, by over 0.02 J/m², in 3 of 34 films with an ending or moved ions that keep their phase. The largest gain was 0.09 J/m², or 8% of their mean surface energy. The records give the forms so found, but a film with no such start may have missed as much."], "members": [{"member": "HfO2", "r²SCAN+rVV10": 2.45, "r²SCAN": 2.24, "PBEsol": 2.103, "LDA": 2.34, "one-shot HSE06": 2.068, "HSE06": 2.064}, {"member": "ZrO2", "r²SCAN+rVV10": 2.303, "r²SCAN": 2.111, "PBEsol": 2.007, "LDA": 2.238, "one-shot HSE06": 1.977, "HSE06": 1.981}, {"member": "Hf0.5Zr0.5O2", "r²SCAN+rVV10": 2.366, "r²SCAN": 2.165, "PBEsol": 2.048, "LDA": 2.281, "one-shot HSE06": 2.015, "HSE06": 2.014}], "agreement": {"margin": 0.02, "all methods": {"on_each_member's_sign": {"agree": 3, "disagree": 0}, "on_each_pair's_order": {"agree": 3, "disagree": 0}}, "r²SCAN against r²SCAN+rVV10": {"on_each_member's_sign": {"agree": 3, "disagree": 0}, "on_each_pair's_order": {"agree": 3, "disagree": 0}, "mean_difference": -0.201, "mean_absolute_difference_as_percent_of_the_mean_size": 8.5, "mean_absolute_difference_in_changes_between_members_as_percent_of_their_mean_size": 12.2}, "PBEsol against r²SCAN+rVV10": {"on_each_member's_sign": {"agree": 3, "disagree": 0}, "on_each_pair's_order": {"agree": 3, "disagree": 0}, "mean_difference": -0.32, "mean_absolute_difference_as_percent_of_the_mean_size": 13.5, "mean_absolute_difference_in_changes_between_members_as_percent_of_their_mean_size": 34.7}, "LDA against r²SCAN+rVV10": {"on_each_member's_sign": {"agree": 3, "disagree": 0}, "on_each_pair's_order": {"agree": 3, "disagree": 0}, "mean_difference": -0.0867, "mean_absolute_difference_as_percent_of_the_mean_size": 3.7, "mean_absolute_difference_in_changes_between_members_as_percent_of_their_mean_size": 30.6}, "one-shot HSE06 against r²SCAN+rVV10": {"on_each_member's_sign": {"agree": 3, "disagree": 0}, "on_each_pair's_order": {"agree": 3, "disagree": 0}, "mean_difference": -0.353, "mean_absolute_difference_as_percent_of_the_mean_size": 14.9, "mean_absolute_difference_in_changes_between_members_as_percent_of_their_mean_size": 38.1}, "HSE06 against r²SCAN+rVV10": {"on_each_member's_sign": {"agree": 3, "disagree": 0}, "on_each_pair's_order": {"agree": 3, "disagree": 0}, "mean_difference": -0.353, "mean_absolute_difference_as_percent_of_the_mean_size": 14.9, "mean_absolute_difference_in_changes_between_members_as_percent_of_their_mean_size": 43.5}}}, {"quantity": "the film's energy over the compound's usual crystal, against free NH3 and H2O at 0 K, in meV per cation", "methods_and_checks": ["Single points, in VASP unless another code is named, on r²SCAN+rVV10 structures that the learned potential PET-MAD searched, at 0 K with static nuclei. One-shot HSE06 is HSE06's energy and levels on r²SCAN+rVV10's orbitals, without self-consistency. It hasn't been checked against measurements. A search with twice the effort, from another seed, found a lower form, by over 0.02 J/m², in 3 of 34 films with an ending or moved ions that keep their phase. The largest gain was 0.09 J/m², or 8% of their mean surface energy. The records give the forms so found, but a film with no such start may have missed as much."], "members": [{"member": "HfO2", "r²SCAN+rVV10": 671.4, "r²SCAN": 614.0, "PBEsol": 576.5, "LDA": 641.3, "one-shot HSE06": 566.8, "HSE06": 565.8}, {"member": "ZrO2", "r²SCAN+rVV10": 642.0, "r²SCAN": 588.4, "PBEsol": 559.6, "LDA": 623.9, "one-shot HSE06": 551.2, "HSE06": 552.2}, {"member": "Hf0.5Zr0.5O2", "r²SCAN+rVV10": 653.7, "r²SCAN": 598.2, "PBEsol": 565.8, "LDA": 630.3, "one-shot HSE06": 556.6, "HSE06": 556.5}], "agreement": {"margin": 3.0, "all methods": {"on_each_member's_sign": {"agree": 3, "disagree": 0}, "on_each_pair's_order": {"agree": 3, "disagree": 0}}, "r²SCAN against r²SCAN+rVV10": {"on_each_member's_sign": {"agree": 3, "disagree": 0}, "on_each_pair's_order": {"agree": 3, "disagree": 0}, "mean_difference": -55.5, "mean_absolute_difference_as_percent_of_the_mean_size": 8.5, "mean_absolute_difference_in_changes_between_members_as_percent_of_their_mean_size": 12.9}, "PBEsol against r²SCAN+rVV10": {"on_each_member's_sign": {"agree": 3, "disagree": 0}, "on_each_pair's_order": {"agree": 3, "disagree": 0}, "mean_difference": -88.4, "mean_absolute_difference_as_percent_of_the_mean_size": 13.5, "mean_absolute_difference_in_changes_between_members_as_percent_of_their_mean_size": 42.5}, "LDA against r²SCAN+rVV10": {"on_each_member's_sign": {"agree": 3, "disagree": 0}, "on_each_pair's_order": {"agree": 3, "disagree": 0}, "mean_difference": -23.9, "mean_absolute_difference_as_percent_of_the_mean_size": 3.6, "mean_absolute_difference_in_changes_between_members_as_percent_of_their_mean_size": 40.8}, "one-shot HSE06 against r²SCAN+rVV10": {"on_each_member's_sign": {"agree": 3, "disagree": 0}, "on_each_pair's_order": {"agree": 3, "disagree": 0}, "mean_difference": -97.5, "mean_absolute_difference_as_percent_of_the_mean_size": 14.9, "mean_absolute_difference_in_changes_between_members_as_percent_of_their_mean_size": 46.9}, "HSE06 against r²SCAN+rVV10": {"on_each_member's_sign": {"agree": 3, "disagree": 0}, "on_each_pair's_order": {"agree": 3, "disagree": 0}, "mean_difference": -97.5, "mean_absolute_difference_as_percent_of_the_mean_size": 14.9, "mean_absolute_difference_in_changes_between_members_as_percent_of_their_mean_size": 53.7}}}, {"quantity": "the film's gap, in eV", "methods_and_checks": ["Single points, in VASP unless another code is named, on r²SCAN+rVV10 structures that the learned potential PET-MAD searched, at 0 K with static nuclei. One-shot HSE06 is HSE06's energy and levels on r²SCAN+rVV10's orbitals, without self-consistency. The crystals' ionisation energies in HSE06, one-shot or self-consistent, against 9 from photoemission on oxides and GaN: 7% off on average (our mark is 10%), and 3 are too large in size; the changes between them are 71% off (mark 50%), and 24 of 27 go the right way. This missed our marks. A search with twice the effort, from another seed, found a lower form, by over 0.02 J/m², in 3 of 34 films with an ending or moved ions that keep their phase. The largest gain was 0.09 J/m², or 8% of their mean surface energy. The records give the forms so found, but a film with no such start may have missed as much. With hydrogen on the faces, the levels depend on which of several nearly tied arrangements is lowest. In 33 of our first 94 watered films with several forms, those within 0.1 eV of each other differed by over 0.5 eV in the vacuum's step, and by up to 1.9 eV, or 30% of an ionisation energy. One-shot gaps are wider than self-consistent ones by 10% in TiO2, 32% in CeO2, and within 5% of them in our other compounds that had both."], "members": [{"member": "HfO2", "r²SCAN+rVV10": 3.75, "one-shot HSE06": 4.8, "HSE06": 4.72}, {"member": "ZrO2", "r²SCAN+rVV10": 3.35, "one-shot HSE06": 4.38, "HSE06": 4.29}, {"member": "Hf0.5Zr0.5O2", "r²SCAN+rVV10": 3.47, "one-shot HSE06": 4.49, "HSE06": 4.41}], "agreement": {"margin": 0.05, "all methods": {"on_each_member's_sign": {"agree": 3, "disagree": 0}, "on_each_pair's_order": {"agree": 3, "disagree": 0}}, "one-shot HSE06 against r²SCAN+rVV10": {"on_each_member's_sign": {"agree": 3, "disagree": 0}, "on_each_pair's_order": {"agree": 3, "disagree": 0}, "mean_difference": 1.03, "mean_absolute_difference_as_percent_of_the_mean_size": 29.3, "mean_absolute_difference_in_changes_between_members_as_percent_of_their_mean_size": 7.5}, "HSE06 against r²SCAN+rVV10": {"on_each_member's_sign": {"agree": 3, "disagree": 0}, "on_each_pair's_order": {"agree": 3, "disagree": 0}, "mean_difference": 0.95, "mean_absolute_difference_as_percent_of_the_mean_size": 27.0, "mean_absolute_difference_in_changes_between_members_as_percent_of_their_mean_size": 7.5}}}, {"quantity": "the crystal's ionisation energy through the film's faces, as their mean, in eV", "methods_and_checks": ["Single points, in VASP unless another code is named, on r²SCAN+rVV10 structures that the learned potential PET-MAD searched, at 0 K with static nuclei. One-shot HSE06 is HSE06's energy and levels on r²SCAN+rVV10's orbitals, without self-consistency. The crystals' ionisation energies in HSE06, one-shot or self-consistent, against 9 from photoemission on oxides and GaN: 7% off on average (our mark is 10%), and 3 are too large in size; the changes between them are 71% off (mark 50%), and 24 of 27 go the right way. This missed our marks. A search with twice the effort, from another seed, found a lower form, by over 0.02 J/m², in 3 of 34 films with an ending or moved ions that keep their phase. The largest gain was 0.09 J/m², or 8% of their mean surface energy. The records give the forms so found, but a film with no such start may have missed as much. With hydrogen on the faces, the levels depend on which of several nearly tied arrangements is lowest. In 33 of our first 94 watered films with several forms, those within 0.1 eV of each other differed by over 0.5 eV in the vacuum's step, and by up to 1.9 eV, or 30% of an ionisation energy. One-shot gaps are wider than self-consistent ones by 10% in TiO2, 32% in CeO2, and within 5% of them in our other compounds that had both."], "members": [{"member": "HfO2", "r²SCAN+rVV10": 7.1, "one-shot HSE06": 7.84, "HSE06": 7.83}, {"member": "ZrO2", "r²SCAN+rVV10": 6.99, "one-shot HSE06": 7.73, "HSE06": 7.72}, {"member": "Hf0.5Zr0.5O2", "r²SCAN+rVV10": 7.03, "one-shot HSE06": 7.77, "HSE06": 7.76}], "agreement": {"margin": 0.05, "all methods": {"on_each_member's_sign": {"agree": 3, "disagree": 0}, "on_each_pair's_order": {"agree": 2, "disagree": 0, "too_close_to_tell": 1}}, "one-shot HSE06 against r²SCAN+rVV10": {"on_each_member's_sign": {"agree": 3, "disagree": 0}, "on_each_pair's_order": {"agree": 2, "disagree": 0, "too_close_to_tell": 1}, "mean_difference": 0.74, "mean_absolute_difference_as_percent_of_the_mean_size": 10.5, "mean_absolute_difference_in_changes_between_members_as_percent_of_their_mean_size": 0.0}, "HSE06 against r²SCAN+rVV10": {"on_each_member's_sign": {"agree": 3, "disagree": 0}, "on_each_pair's_order": {"agree": 2, "disagree": 0, "too_close_to_tell": 1}, "mean_difference": 0.73, "mean_absolute_difference_as_percent_of_the_mean_size": 10.4, "mean_absolute_difference_in_changes_between_members_as_percent_of_their_mean_size": 0.0}}}, {"quantity": "the energy of the change from the bare film, against free NH3 and H2O at 0 K, in eV for each (O replaced by NH)", "methods_and_checks": ["Single points, in VASP unless another code is named, on r²SCAN+rVV10 structures that the learned potential PET-MAD searched, at 0 K with static nuclei. One-shot HSE06 is HSE06's energy and levels on r²SCAN+rVV10's orbitals, without self-consistency. It hasn't been checked against measurements. A search with twice the effort, from another seed, found a lower form, by over 0.02 J/m², in 3 of 34 films with an ending or moved ions that keep their phase. The largest gain was 0.09 J/m², or 8% of their mean surface energy. The records give the forms so found, but a film with no such start may have missed as much."], "members": [{"member": "HfO2", "r²SCAN+rVV10": 1.075, "r²SCAN": 1.113, "PBEsol": 1.028, "LDA": 0.998, "one-shot HSE06": 1.045, "HSE06": 1.041}, {"member": "ZrO2", "r²SCAN+rVV10": 1.173, "r²SCAN": 1.21, "PBEsol": 1.131, "LDA": 1.1, "one-shot HSE06": 1.141, "HSE06": 1.145}, {"member": "Hf0.5Zr0.5O2", "r²SCAN+rVV10": 1.124, "r²SCAN": 1.161, "PBEsol": 1.08, "LDA": 1.051, "one-shot HSE06": 1.092, "HSE06": 1.093}], "agreement": {"margin": 0.03, "all methods": {"on_each_member's_sign": {"agree": 3, "disagree": 0}, "on_each_pair's_order": {"agree": 3, "disagree": 0}}, "r²SCAN against r²SCAN+rVV10": {"on_each_member's_sign": {"agree": 3, "disagree": 0}, "on_each_pair's_order": {"agree": 3, "disagree": 0}, "mean_difference": 0.0373, "mean_absolute_difference_as_percent_of_the_mean_size": 3.3, "mean_absolute_difference_in_changes_between_members_as_percent_of_their_mean_size": 1.0}, "PBEsol against r²SCAN+rVV10": {"on_each_member's_sign": {"agree": 3, "disagree": 0}, "on_each_pair's_order": {"agree": 3, "disagree": 0}, "mean_difference": -0.0443, "mean_absolute_difference_as_percent_of_the_mean_size": 3.9, "mean_absolute_difference_in_changes_between_members_as_percent_of_their_mean_size": 5.1}, "LDA against r²SCAN+rVV10": {"on_each_member's_sign": {"agree": 3, "disagree": 0}, "on_each_pair's_order": {"agree": 3, "disagree": 0}, "mean_difference": -0.0743, "mean_absolute_difference_as_percent_of_the_mean_size": 6.6, "mean_absolute_difference_in_changes_between_members_as_percent_of_their_mean_size": 4.1}, "one-shot HSE06 against r²SCAN+rVV10": {"on_each_member's_sign": {"agree": 3, "disagree": 0}, "on_each_pair's_order": {"agree": 3, "disagree": 0}, "mean_difference": -0.0313, "mean_absolute_difference_as_percent_of_the_mean_size": 2.8, "mean_absolute_difference_in_changes_between_members_as_percent_of_their_mean_size": 2.0}, "HSE06 against r²SCAN+rVV10": {"on_each_member's_sign": {"agree": 3, "disagree": 0}, "on_each_pair's_order": {"agree": 3, "disagree": 0}, "mean_difference": -0.031, "mean_absolute_difference_as_percent_of_the_mean_size": 2.8, "mean_absolute_difference_in_changes_between_members_as_percent_of_their_mean_size": 6.1}}}, {"quantity": "the mean surface stress, in N/m", "methods_and_checks": ["Single points, in VASP unless another code is named, on r²SCAN+rVV10 structures that the learned potential PET-MAD searched, at 0 K with static nuclei. One-shot HSE06 is HSE06's energy and levels on r²SCAN+rVV10's orbitals, without self-consistency. It hasn't been checked against measurements. A search with twice the effort, from another seed, found a lower form, by over 0.02 J/m², in 3 of 34 films with an ending or moved ions that keep their phase. The largest gain was 0.09 J/m², or 8% of their mean surface energy. The records give the forms so found, but a film with no such start may have missed as much."], "members": [{"member": "HfO2", "r²SCAN+rVV10": 2.42}, {"member": "ZrO2", "r²SCAN+rVV10": 2.1}, {"member": "Hf0.5Zr0.5O2", "r²SCAN+rVV10": 2.21}]}]}